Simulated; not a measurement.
{"step": "CH3CH2CH* → CH3CH2C* + H*", "face": "Mo₅Si₃(110)", "about": "Part of a network of reactions for the thermal atomic layer deposition of Mo5Si3 on itself. The slab was cut from the crystal at rev-vdW-DF2's lattice (a = 9.661, c = 4.905 Å), and is 6.8 Å thick, with its lowest 39% of atoms held and Si outermost. In rev-vdW-DF2 it had the lowest surface energy of 18 endings of 3 low-index faces that aren't polar, each in its smallest cell, at chemical potentials midway between those of the film's equilibria with its two neighbouring solids. In rev-vdW-DF2's tests of this slab with Cl, CO and an adatom, a finer k-mesh than the energies' moved an energy of adsorption by up to 0.01 eV (0.7%), a wider cell (where the site was the same) by 0.010 eV (0.5%), and more held layers by 0.11 eV (5.8%), where the percentages are of those energies' mean size.", "method": "Plane-wave PAW DFT in our DFT code. rev-vdW-DF2 made the structures and vibrations, from starts that learned potentials proposed, and r²SCAN+rVV10, optB88-vdW and RPBE are single points on those structures. optB88-vdW is close kin to rev-vdW-DF2, so their agreement shows little, and RPBE has no dispersion, so it binds large fragments too weakly. A star marks what is adsorbed. Each fragment is alone in its cell on a clean face, where a film that grows is crowded and rough. Energies are electronic, with no zero-point energy unless they say so. The slab is Mo30Si24, with its lowest 21 atoms held, in a cell of 1.01 nm² by 25 Å, with a dipole correction. Its k-mesh is 2×2 shifted for structures and 3×3 for energies, which are extrapolated from a Gaussian smearing of 0.2 eV. Each energy had a search for lower electronic states. rev-vdW-DF2's also tested for a magnet, and the other methods have spin only where it found one. Wavenumbers are with the slab held still, so by the reduced mass the stretch of a bond to one of its atoms is too low, by up to about half where that atom is much the lighter. Reactants and products are each at their lowest found, and apart, from runs that aren't among those timed here. Atoms count as bonded within 1.22 times the sum of their covalent radii plus 0.1 Å, and hollows of different stacking aren't told apart.", "search": "The learned potential PET-MAD began 18 scans and 40 guesses with the bonds half made, and refined the lowest, which it also tried at 24 other places. Another learned potential climbed from 32 copies of the lowest tops. DFT tried 3 of the lowest paths, and a lower one may exist. Moves between sites and conformers are taken to be faster than the step. One calculator jumped between all these structures, which is the likely cause of any warning on its trajectory's energy.", "known_errors": ["Against 15 barriers of small molecules on Ru, Rh, Ir and NiAl, derived from measurements (three are those of functionals that match molecular beams, one of them RPBE), the mean absolute error was 0.41 eV (46% of the mean size) in rev-vdW-DF2, 0.50 (55%) in r²SCAN+rVV10, 0.35 (39%) in optB88-vdW and 0.16 (18%) in RPBE. On average rev-vdW-DF2 put the 7 from the gas 0.56 eV (77%) too low, the 5 splittings on the surface 0.29 eV (31%) too low and the 3 recombinations 0.28 eV (22%) too high. In rev-vdW-DF2, 29 differences between them of over 0.2 eV (0.87 on average) were 58% off, and 86% had the right sign. So rev-vdW-DF2 missed our pass mark (0.2 eV and 25%, with differences under 50% off and 85% right in sign). RPBE met it. Trends between faces are barely tested. No measured case had a halogen, a precursor or a large ligand, or was on Mo or a silicide.", "A random 162 steps were searched again on PET-MAD alone, about three times as hard and from another seed. In rev-vdW-DF2 its top was over 0.1 eV lower (about 14% of a typical barrier) in 24, and that much higher in 11. Only 10 of the lower ones were converged saddles that lead to the products, and those were at most 0.5 eV lower.", "As a test of the program alone, VASP made r²SCAN+rVV10 single points on the same structures for 1099 steps of smaller fragments without spin. Its barriers differed from our DFT code's by a mean 0.004 eV (0.6% of their mean size), and by at most 0.03."], "outcome": "The top is a saddle that was converged on DFT's forces, with a negative curvature along its mode. DFT relaxations from its two sides gave the structures before and after it. Those could stop at 0.05 eV/Å, so either may be a shelf and no true minimum.", "top_above_the_reactants_eV": {"rev-vdW-DF2": 0.53, "r²SCAN+rVV10": 0.55, "optB88-vdW": 0.58, "RPBE": 0.64, "range": "0.11 eV, 19% of their mean size (0.05 eV without RPBE)"}, "reaction_energy_eV": {"rev-vdW-DF2": -0.38, "r²SCAN+rVV10": -0.37, "optB88-vdW": -0.35, "RPBE": -0.11, "range": "0.27 eV, 89% of their mean size (0.03 eV without RPBE)", "signs": "agree"}, "rates": {"about": "By transition-state theory, at kT/h over the highest in free energy of the top and the two sides, with no tunnelling, diffusion or count of equivalent paths. Where two fragments meet, a constant is per site, and is to be multiplied by both coverages. The adsorbate's atoms vibrate harmonically on a rigid slab, with imaginary modes and those under 50 cm⁻¹ raised to that, which understates the entropy of what is loosely bound.", "°C": [200, 300, 400], "forward": {"rev-vdW-DF2_zero_point_change_to_the_top_eV": -0.14, "rev-vdW-DF2_prefactor_over_the_top_at_300_°C_per_s": "5.7e+12", "log10_rate_constant_per_s": {"rev-vdW-DF2": [8.6, 9.3, 9.9], "r²SCAN+rVV10": [8.4, 9.2, 9.8], "optB88-vdW": [8.0, 8.9, 9.5], "RPBE": [7.4, 8.4, 9.1], "range": [1.2, 0.9, 0.8], "range_without_RPBE": [0.6, 0.4, 0.4]}}, "backward": {"rev-vdW-DF2_zero_point_change_to_the_top_eV": -0.01, "rev-vdW-DF2_prefactor_over_the_top_at_300_°C_per_s": "7.8e+12", "log10_rate_constant_per_s": {"rev-vdW-DF2": [3.3, 5.0, 6.2], "r²SCAN+rVV10": [3.1, 4.9, 6.1], "optB88-vdW": [3.1, 4.8, 6.0], "RPBE": [5.0, 6.4, 7.4], "range": [1.9, 1.6, 1.4], "range_without_RPBE": [0.2, 0.2, 0.2]}}}, "in_rev-vdW-DF2": {"apart": {"CH3CH2CH*": "C to 2 Si", "CH3CH2C*": "C to 2 Mo and 1 Si", "H*": "H to 2 Mo"}, "along_the_path": {"before": {"eV_against_the_top_on_the_structures_mesh": -0.51, "parting_C1–H2_Å": 1.1, "bonded": "C to 2 Si"}, "top": {"eV_against_the_top_on_the_structures_mesh": 0.0, "parting_C1–H2_Å": 1.59, "bonded": "C to 1 Mo and 2 Si; H to 1 Mo"}, "after": {"eV_against_the_top_on_the_structures_mesh": -0.78, "parting_C1–H2_Å": 2.69, "bonded": "C to 1 Mo and 2 Si; H to 2 Mo"}}, "at_the_top": {"bonds_to_the_slab_Å": {"C1–Si(s)": [1.89, 1.89], "C1–Mo(s)": [2.36], "H2–Mo(s)": [1.76]}, "own_bonds_Å": {"C1–C3": 1.52, "C3–H4": 1.1, "C3–H5": 1.1, "C3–C6": 1.53, "C6–H7": 1.1, "C6–H8": 1.1, "C6–H9": 1.1}, "bader_charge_e": -1.51, "bader_charges_e": {"C1": -1.49, "H2": -0.13, "C3": 0.09, "H4": 0.01, "H5": 0.0, "C6": 0.03, "H7": -0.0, "H8": -0.01, "H9": -0.0}, "work_function_eV": {"clean": 4.92, "with_it": 4.44}, "d_band_centre_of_the_bonded_atoms_when_clean_eV": -0.32, "largest_move_of_a_slab_atom_Å": 0.08, "wavenumbers_cm-1": "856i 70 84 155 242 258 328 471 551 636 776 922 1044 1059 1093 1243 1288 1361 1423 1441 1446 1809 2910 2934 2946 2995 3014", "structure_Å": "C1 0.00 0.00 1.06; H2 1.07 1.14 0.76; C3 0.18 0.21 2.55; H4 -0.42 -0.54 3.08; H5 1.24 0.02 2.82; C6 -0.22 1.62 3.01; H7 -0.07 1.73 4.10; H8 -1.28 1.82 2.78; H9 0.39 2.39 2.51; Mo(s) 0.82 0.89 -0.96; Si(s) 0.28 -1.55 0.01; Si(s) -1.57 0.17 0.02"}}, "run_times": ["a search for a fragment's poses with the learned potential PET-MAD (63 atoms): 526 s on 16 vCPUs (Intel Xeon).", "a search for a step's saddles with the learned potential PET-MAD (63 atoms): 352 s on 16 vCPUs (AMD EPYC).", "rev-vdW-DF2 search for a saddle and its ends in our DFT code, with the learned potential PET-MAD choosing the steps (63 atoms): 1,453 s on 16 vCPUs (Intel Xeon).", "rev-vdW-DF2 relaxation of a slab in our DFT code (54 atoms): 20 s on 16 vCPUs (AMD EPYC).", "rev-vdW-DF2 single point on a slab in our DFT code, with a search for lower electronic states, 3 runs (54 to 63 atoms): 17 to 170 s each on 16 vCPUs (AMD EPYC, Intel Xeon).", "r²SCAN+rVV10 single point on a slab in our DFT code, with a search for lower electronic states, 2 runs (54 to 63 atoms): 51 to 138 s each on 16 vCPUs (AMD EPYC).", "optB88-vdW single point on a slab in our DFT code, with a search for lower electronic states, 2 runs (54 to 63 atoms): 29 to 41 s each on 16 vCPUs (AMD EPYC, Intel Xeon).", "RPBE single point on a slab in our DFT code, with a search for lower electronic states, 2 runs (54 to 63 atoms): 28 to 41 s each on 16 vCPUs (AMD EPYC, Intel Xeon).", "searches for saddles and their ends with a learned potential, and not DFT (63 atoms): 24 s on one shared H100.", "rev-vdW-DF2 force constants of an adsorbate by finite differences in our DFT code, 2 runs (63 atoms): 289 to 334 s each on 16 vCPUs (AMD EPYC, Intel Xeon)."]}